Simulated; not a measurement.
{"formula": "YZr3Co8", "space_group": "R3m", "property": "plasma frequency and Fermi velocity", "method": {"name": "r²SCAN", "program": "The DFT code and BoltzTraP2 26.3.1", "known_error": "In our tests on 28 metals, its plasma frequencies missed the measured ones by 13% in the median and were mostly too high, most of all in the magnets Fe and FeSn, at 1.7 and 2.6 times the measured."}, "notes": ["BoltzTraP2 interpolated the bands from 826 irreducible k-points. The sums over the Fermi surface are at 300 K, without spin–orbit coupling. The plasma frequency is Drude's, unscreened. All electrons are taken to have one mean free path λ, which isn't calculated. Correlations that make electrons heavier are left out.", "These are the figures of the magnetic order that is given, and can change much with that order.", "The remaining notes are on the crystal's structure and ground state.", "r²SCAN puts the magnetic metals Cr, Fe and Co too low in energy beside many of their compounds, so one that has been made can seem unstable, most of all where that element is among its competing phases.", "r²SCAN can give a metal moments that are too large, or that the real one lacks, and can choose the wrong order."], "structure": {"cell": {"a": 4.944, "c": 24.258}, "sites": [["Y", "3a", 0, 0, 0], ["Zr", "3a", 0, 0, 0.1258], ["Zr", "3a", 0, 0, 0.5004], ["Zr", "3a", 0, 0, 0.6242], ["Co", "3a", 0, 0, 0.3126], ["Co", "3a", 0, 0, 0.8127], ["Co", "9b", 0.1658, 0.8342, 0.3976], ["Co", "9b", 0.1678, 0.8322, 0.8945]], "relaxed_in": "r²SCAN", "starting_structure": "a calculated one from the Alexandria database"}, "values": {"plasma_frequency_eV": 2.66, "rms_fermi_velocity_1e5_m_per_s": 2.65, "resistivity_times_mean_free_path_1e-16_ohm_m2": 21.0, "lowest_plasma_frequency_eV": 2.5, "highest_plasma_frequency_eV": 2.74, "resistivity_times_mean_free_path_along_best_axis_1e-16_ohm_m2": 20.0, "resistivity_times_mean_free_path_along_worst_axis_1e-16_ohm_m2": 23.4, "spin_polarisation_of_current_percent": 30}, "ground_state": {"method": "r²SCAN", "program": "dft", "energy_above_hull_meV_per_atom": 55, "magnetic_order": "ferromagnetic"}, "notes_on_the_results": {"notes": ["The plasma frequency is 2.74 eV in the ab plane and 2.50 along c, with a root mean square of 2.66.", "The resistivity times λ is 20.0 × 10⁻¹⁶ Ω m² in the ab plane and 23.4 along c, with a harmonic mean of 21.0.", "The mean plasma frequency is 2.14 eV for the majority spin and 1.58 eV for the minority spin, which add in squares. In these sums the two spins have 0.29 and 0.26 states per eV and atom, with root-mean-square velocities of 2.96 and 2.27 × 10⁵ m/s. With one relaxation time, the current's spin polarisation is 30%, in favour of the majority spin."]}, "run_times": {"this_property": ["r²SCAN single point with band energies, 10 runs (12 atoms, 500 k-points, spin-polarised): from 27 s (bands at 58 k-points) to 93 s (bands at 320 k-points) on 16 vCPUs (AMD EPYC), summing to 9.5 min.", "BoltzTraP2, band interpolation and Boltzmann transport, 4 runs (12 atoms): from 6 s (21 bands, 58 irreducible k-points) to 11 s (22 bands, 826 irreducible k-points) on 4 vCPUs (AMD EPYC), summing to 30 s.", "Together these used 2.6 vCPU-hours."]}}